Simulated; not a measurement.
{"formula": "Cu2CdGeSeS3", "space_group": "Cm", "property": "vacancy", "of": {"defect": "Cd vacancy", "charge": 0}, "method": {"name": "r²SCAN supercell, relaxed in a fixed cell", "program": "dft", "known_error": "In 25 pure metals the vacancy's energy was 0.3 eV from the measured one on average and up to 1.1 eV off, and five vacancies other than O's in compounds with a gap were 0.2 to 1.1 eV too low; no alloy or metallic compound was checked, and of magnetic compounds only two oxides, whose O vacancies were 0.3 and 0.9 eV too high."}, "notes": ["It is in a supercell of 64 atoms that repeats every 11.1 Å.", "In the compound the chemical potential of Cd is at most its element's, and wherever it is lower, the vacancy costs less by as much.", "This functional tends to spread holes that may really be localised, with a distortion and a deep level, and no starting structure was made to localise a single one.", "Only the neutral defect was calculated, though in a crystal with a gap a charged one may cost less.", "The remaining notes are on the crystal's structure and ground state.", "r²SCAN puts Cu's and Ag's filled d levels too high, so such a compound's gap is typically 0.6 to 1.1 eV too narrow, and can close."], "caution": "Some of these results are doubtful; see the notes after them.", "structure": {"cell": {"a": 7.872, "b": 7.862, "c": 6.581, "beta": 126.17}, "sites": [["Cu", "4b", 0, 0.2353, 0], ["Cd", "2a", 0.4909, 0, 0.4775], ["Ge", "2a", 0.9838, 0, 0.4829], ["Se", "2a", 0.3571, 0, 0.762], ["S", "2a", 0.8914, 0, 0.7488], ["S", "4b", 0.3561, 0.2743, 0.2184]], "relaxed_in": "r²SCAN", "starting_structure": "a calculated one from the Open Quantum Materials Database"}, "values": {"formation_energy_with_its_atom_put_in_its_element_eV": 1.83, "the_same_with_no_atom_moved_eV": 2.26, "element_as": "hcp Cd (space group P6_3/mmc)", "change_of_net_moment_muB": 0.0}, "ground_state": {"method": "r²SCAN", "program": "dft", "energy_above_hull_meV_per_atom": 14, "magnetic_order": "none"}, "notes_on_the_results": {"notes": ["Relaxing moves the nearest atoms: 3 S by 0.14 Å inwards on average; 1 Se by 0.28 Å inwards.", "The crystal's gap in r²SCAN is 0.61 eV, and the vacancy leaves 2.0 holes in the valence band or near it. Electrons or holes crowd the band of so small a cell, and an estimate of that, 0.15 eV, has been taken off the energy. Even so, the vacancy's energy can lie 0.5 eV from a lone one's.", "A learned potential (PET-OMat) gave DFT its first guess, and found no other low minimum by pushing the atoms around this vacancy. Four further starting structures for DFT had a new bond between two of the vacancy's anions. Those gave no clearly lower form."]}, "run_times": {"this_property": ["The learned potential PET-OMat, relaxations of a supercell with a vacancy (63 atoms, 1 defect position): 33 s on 16 vCPUs (AMD EPYC).", "r²SCAN relaxation in a fixed cell, 4 runs (63 atoms, 2×2×2 k-mesh): from 36 s (4 steps) to 83 s (9 steps) on 16 vCPUs, summing to 3.6 min.", "r²SCAN relaxation in a fixed cell (63 atoms, 2×2×2 k-mesh, 11 steps): 7 s on one H100 GPU.", "r²SCAN relaxation in a fixed cell (64 atoms, 2×2×2 k-mesh, 5 steps): 1.8 min on 4 vCPUs (Intel Xeon 6975P-C).", "r²SCAN single point, 7 runs (63 atoms): from 29 s (2×2×2 k-mesh, spin-polarised) to 73 s (32 k-points) on 16 vCPUs (AMD EPYC), summing to 6.2 min.", "r²SCAN single point, 5 runs (63 atoms, 2×2×2 k-mesh): from 73 s to 11 min (spin-polarised) on 4 vCPUs, summing to 20 min.", "r²SCAN single point (8 atoms, 4×4×4 k-mesh): 10 s on 4 vCPUs (Intel Xeon 6975P-C).", "Together these used 4.2 vCPU-hours and 7 s of an H100.", "Its runs, timed or not, include those on the perfect crystal, but not any shared ones behind its element's energy."]}}